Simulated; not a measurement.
{"title": "The residual resistivity of W (bcc) with H between the sites, 3.0 for each 100 of all its sites", "composition, at.%": {"W": 97.1, "H": 2.9}, "the perfect crystal": "W (bcc), Im-3m (229)", "series": ["The residual resistivity of W (bcc) with H between the sites", "The residual resistivity of W (bcc) with defects, about 3 for each 100 of all the crystal's sites", "The residual resistivity of conductors with H between the sites, about 3 for each 100 of all the crystal's sites"], "method": "The Kubo–Greenwood formula, summed by our own script on the levels and velocities of plane-wave PAW DFT in VASP 6.6.1, in r²SCAN, PBEsol and LDA, all on structures that PBEsol relaxed at 400 eV on 2×2×2 k-points. Each method has one self-consistent run on each cell, on 8 other inequivalent k-points, at 400 eV, with a Gaussian smearing of 0.1 eV and the PBE PAW datasets H and W. The runs have no spin, and no moments were tried. A periodic cell conducts perfectly by itself, so each one's conductivity, as a mean over directions, was summed with an added scattering rate η of 0.1 to 0.5 eV (a Lorentzian's half width), and fitted to 1/(ρ + aη) + cη. The result is the cells' mean ρ, and the extrapolation is our own. The atoms are at rest, so it leaves out phonons, as well as grain boundaries, surfaces, spin–orbit coupling and localisation beyond the cell.", "structures found by": "Three supercells of different shapes each had 200 W sites. In each, 6 H atoms were put at random, but at least 2.1 Å apart, on images of one place. That place is the lowest that the learned potential PET-MAD found for a lone one, by relaxing it from 3 holes and points between neighbours. Each cell was shaken and relaxed on PET-MAD, and PBEsol then relaxed its atoms and its cell. The disorder is frozen in, and wasn't annealed. We didn't calculate whether the crystal would hold so much, or would hold it in this form, so a real film may instead have other defects, clusters or a second phase.", "our tests": "We compared about 680 of our results with about 3 defects for each 100 sites, in PBEsol, with the dilute limit by another method and program, which they needn't match exactly. In hosts with ample carriers, about 530 defects with no spin gave a median of 0.99 times that limit, with four fifths between 0.78 and 1.22 times, and all between 0.3 and 2.5. Another 70 weak scatterers, whose limit is under 5 µΩ·cm, gave 0.8 to 2.3 times, and 34 that were run with spin 0.2 to 1.9. In semimetals and other hosts with few carriers, 46 gave 0.1 to 3.3 times. That leaves out the cases that we call unresolved and ten whose guests lay in another place, and no larger amount was compared. The functionals share these errors, so their spread is no bound on them.", "lab check": "This method narrowly passed its lab check on crystals. r²SCAN (or PBEsol, for three with moments) was off by a factor of 1.32 on average, where our limit for passing is 1.35, against the measured residual resistivities of 21 crystals with 2 to 26% of vacancies or solutes. It gave 0.6 to 1.3 times the measured value, but 3.5 times for one nitride whose perfect crystal is unstable. It put in the right order all ten pairs that differ only in amount, and whose measured values differ by over 20%. None had interstitials or exchanged atoms, and none was of NiAl, TiN, Ru, Mo, Rh or Ir.", "doubts": ["Some of these results are doubtful; see the notes after them."], "results": {"r²SCAN": {"the residual resistivity, in µΩ·cm": 1.8, "the same from each cell alone, µΩ·cm": [2.0, 1.8, 1.8], "the same from η of 0.2 to 0.6 eV, µΩ·cm": 2.3, "the same for the perfect crystal, which should give zero, µΩ·cm": 0.1, "states at the Fermi level, per eV and atom": 0.42, "the perfect crystal's states there": 0.4}, "PBEsol": {"the residual resistivity, in µΩ·cm": 2.0, "the same from each cell alone, µΩ·cm": [2.3, 1.9, 1.8], "the same from η of 0.2 to 0.6 eV, µΩ·cm": 2.5, "the same for the perfect crystal, which should give zero, µΩ·cm": 0.1, "states at the Fermi level, per eV and atom": 0.48, "the perfect crystal's states there": 0.44}, "LDA": {"the residual resistivity, in µΩ·cm": 2.0, "the same from each cell alone, µΩ·cm": [2.3, 1.9, 1.9], "the same from η of 0.2 to 0.6 eV, µΩ·cm": 2.5, "the same for the perfect crystal, which should give zero, µΩ·cm": 0.1, "states at the Fermi level, per eV and atom": 0.5, "the perfect crystal's states there": 0.45}}, "the methods' range, as % of their mean": 10, "the resistivity over the number of defects for each 100 of all the sites, µΩ·cm": {"r²SCAN": 0.6, "PBEsol": 0.67, "LDA": 0.67}, "each element's rough share of the states at the Fermi level within the atoms' spheres, in r²SCAN, %": {"W": 100, "H": 0}, "the relaxed cells, in PBEsol": {"density, g/cm³": 19.6, "the perfect crystal's density, g/cm³": 19.7, "swelling over the perfect crystal with as many sites, % by volume (unsure by 0.5 points or more)": 0.5, "a guest's mean number of host atoms within 1.25 times its distance from the second nearest": {"W": 4.0}, "the largest principal strain of any cell against the perfect crystal, at equal volumes, % (unsure by up to 2 points)": 0.1, "rms move of the atoms from their sites, Å": 0.03, "shortest and typical distance from an atom of the first element to the nearest of the second, Å": {"H–H": [2.72, 4.41], "H–W": [1.82, 1.83], "W–W": [2.64, 2.71]}}, "the first cell": {"vectors, Å": [[-3.146, -6.289, -12.597], [3.144, -12.582, 6.301], [-14.186, -1.578, 4.734]], "atoms, Å": [["H", -8.67, -9.44, 4.73], ["H", -6.3, -5.5, 4.73], ["H", -7.09, -4.72, -6.3], ["H", -12.62, -11.81, 1.58], ["H", -0.01, -16.52, -4.72], ["H", -4.74, -10.24, 3.15], ["W", -9.46, -18.88, -3.14], ["W", -7.89, -17.31, -4.71], ["W", -6.3, -15.73, -6.29], ["W", -6.32, -18.88, -3.15], ["W", -4.74, -17.3, -4.72], ["W", -3.16, -15.72, -6.3], ["W", -1.58, -14.15, -7.88], ["W", -1.64, -17.33, -4.72], ["W", -14.19, -14.15, -4.71], ["W", -12.61, -12.58, -6.28], ["W", -14.19, -17.27, -1.62], ["W", -12.61, -15.73, -3.14], ["W", -11.03, -14.16, -4.71], ["W", -9.45, -12.61, -6.22], ["W", -7.81, -10.98, -7.87], ["W", -6.29, -9.43, -9.45], ["W", -4.72, -7.87, -11.02], ["W", -12.55, -18.91, 0.01], ["W", -11.03, -17.3, -1.57], ["W", -9.46, -15.73, -3.14], ["W", -7.87, -14.16, -4.71], ["W", -6.3, -12.59, -6.29], ["W", -4.72, -11.01, -7.87], ["W", -3.14, -9.43, -9.45], ["W", -7.89, -17.3, -1.56], ["W", -6.31, -15.73, -3.15], ["W", -4.73, -14.16, -4.72], ["W", -3.15, -12.58, -6.29], ["W", -1.57, -11.0, -7.87], ["W", -4.77, -17.3, -1.63], ["W", -3.15, -15.72, -3.14], ["W", -1.58, -14.15, -4.72], ["W", 0.0, -15.69, -3.08], ["W", -15.76, -9.44, -6.29], ["W", -14.18, -7.87, -7.87], ["W", -14.19, -11.01, -4.71], ["W", -12.61, -9.43, -6.28], ["W", -11.03, -7.86, -7.87], ["W", -14.19, -14.16, -1.57], ["W", -12.61, -12.59, -3.15], ["W", -11.03, -11.01, -4.71], ["W", -9.45, -9.43, -6.28], ["W", -7.88, -7.86, -7.87], ["W", -6.31, -6.3, -9.44], ["W", -12.6, -15.73, 0.01], ["W", -11.03, -14.17, -1.57], ["W", -9.46, -12.59, -3.14], ["W", -7.87, -11.01, -4.71], ["W", -6.29, -9.44, -6.29], ["W", -4.71, -7.87, -7.88], ["W", -3.15, -6.3, -9.44], ["W", -11.04, -17.3, 1.59], ["W", -9.46, -15.73, 0.01], ["W", -7.88, -14.16, -1.57], ["W", -6.31, -12.59, -3.15], ["W", -4.72, -11.01, -4.72], ["W", -3.15, -9.44, -6.3], ["W", -15.76, -9.44, -3.14], ["W", -7.89, -17.3, 1.59], ["W", -6.32, -15.72, 0.01], ["W", -4.73, -14.16, -1.58], ["W", -3.15, -12.58, -3.15], ["W", -1.58, -11.01, -4.73], ["W", -3.12, -15.66, 0.01], ["W", -1.57, -14.14, -1.57], ["W", -0.01, -12.58, -3.15], ["W", 0.0, -15.72, 0.01], ["W", -14.18, -7.87, -4.71], ["W", -12.6, -6.3, -6.29], ["W", -14.19, -11.01, -1.57], ["W", -12.61, -9.44, -3.14], ["W", -11.03, -7.87, -4.71], ["W", -9.46, -6.3, -6.29], ["W", -12.61, -12.62, -0.06], ["W", -11.03, -11.01, -1.57], ["W", -9.46, -9.44, -3.14], ["W", -7.88, -7.87, -4.71], ["W", -6.27, -6.36, -6.29], ["W", -4.72, -4.72, -7.88], ["W", -12.61, -15.73, 3.17], ["W", -11.03, -14.17, 1.59], ["W", -9.46, -12.59, 0.01], ["W", -7.88, -11.01, -1.57], ["W", -6.31, -9.44, -3.15], ["W", -4.72, -7.87, -4.72], ["W", -3.14, -6.29, -6.29], ["W", -9.46, -15.73, 3.16], ["W", -7.88, -14.16, 1.58], ["W", -6.31, -12.59, 0.0], ["W", -4.73, -11.01, -1.58], ["W", -3.16, -9.43, -3.15], ["W", -1.58, -7.85, -4.73], ["W", -6.32, -15.73, 3.17], ["W", -4.74, -14.16, 1.58], ["W", -3.15, -12.58, 0.0], ["W", -1.58, -11.01, -1.57], ["W", -0.06, -9.4, -3.15], ["W", -1.58, -14.15, 1.59], ["W", -0.01, -12.58, 0.02], ["W", 1.57, -14.15, 1.58], ["W", -15.75, -6.3, -3.13], ["W", -14.19, -7.87, -1.56], ["W", -12.61, -6.29, -3.14], ["W", -12.61, -9.43, 0.0], ["W", -11.04, -7.87, -1.57], ["W", -9.46, -6.3, -3.14], ["W", -7.91, -4.72, -4.66], ["W", -12.61, -12.62, 3.23], ["W", -10.98, -10.99, 1.57], ["W", -9.46, -9.43, -0.01], ["W", -7.88, -7.86, -1.57], ["W", -6.3, -6.3, -3.15], ["W", -4.72, -4.72, -4.71], ["W", -11.03, -14.17, 4.75], ["W", -9.46, -12.59, 3.16], ["W", -7.88, -11.02, 1.57], ["W", -6.31, -9.44, -0.01], ["W", -4.73, -7.87, -1.58], ["W", -3.15, -6.29, -3.15], ["W", -1.57, -4.72, -4.72], ["W", -9.47, -15.73, 6.31], ["W", -7.89, -14.17, 4.74], ["W", -6.31, -12.6, 3.15], ["W", -4.73, -11.05, 1.51], ["W", -3.15, -9.43, 0.0], ["W", -1.59, -7.85, -1.57], ["W", -4.73, -14.17, 4.73], ["W", -3.15, -12.59, 3.16], ["W", -1.58, -11.01, 1.58], ["W", -0.01, -9.43, 0.01], ["W", -1.58, -14.16, 4.73], ["W", 0.0, -12.58, 3.16], ["W", 1.57, -11.01, 1.59], ["W", -14.18, -4.72, -1.56], ["W", -14.19, -7.86, 1.58], ["W", -12.61, -6.29, 0.01], ["W", -11.04, -4.72, -1.56], ["W", -12.62, -9.43, 3.17], ["W", -11.05, -7.86, 1.57], ["W", -9.46, -6.29, 0.0], ["W", -7.88, -4.72, -1.56], ["W", -6.3, -3.15, -3.14], ["W", -11.04, -11.02, 4.74], ["W", -9.49, -9.43, 3.1], ["W", -7.89, -7.86, 1.56], ["W", -6.31, -6.29, 0.0], ["W", -4.73, -4.72, -1.57], ["W", -3.15, -3.15, -3.14], ["W", -11.04, -14.16, 7.89], ["W", -9.47, -12.59, 6.32], ["W", -7.85, -11.08, 4.74], ["W", -6.36, -9.41, 3.14], ["W", -4.72, -7.86, 1.56], ["W", -3.15, -6.29, 0.0], ["W", -1.58, -4.72, -1.57], ["W", -7.89, -14.16, 7.88], ["W", -6.31, -12.6, 6.32], ["W", -4.73, -11.05, 4.79], ["W", -3.1, -9.41, 3.15], ["W", -1.57, -7.86, 1.57], ["W", 0.0, -6.29, 0.0], ["W", -3.16, -12.6, 6.31], ["W", -1.58, -11.01, 4.73], ["W", 0.0, -9.43, 3.15], ["W", -0.02, -12.59, 6.3], ["W", 1.56, -11.01, 4.73], ["W", -14.19, -4.72, 1.59], ["W", -12.62, -6.29, 3.16], ["W", -11.04, -4.72, 1.58], ["W", -9.46, -3.15, 0.01], ["W", -12.62, -9.44, 6.31], ["W", -11.05, -7.86, 4.73], ["W", -9.47, -6.29, 3.15], ["W", -7.89, -4.72, 1.58], ["W", -6.3, -3.15, 0.0], ["W", -11.05, -11.02, 7.89], ["W", -9.49, -9.44, 6.37], ["W", -7.87, -7.8, 4.74], ["W", -6.3, -6.31, 3.08], ["W", -4.72, -4.72, 1.57], ["W", -3.15, -3.15, 0.0], ["W", -1.58, -1.57, -1.57], ["W", -9.46, -12.59, 9.46], ["W", -7.89, -11.02, 7.89], ["W", -6.3, -9.44, 6.32], ["W", -4.72, -7.86, 4.74], ["W", -3.15, -6.29, 3.15], ["W", -1.58, -4.72, 1.58], ["W", 0.0, -3.14, 0.0], ["W", -1.57, -7.86, 4.73], ["W", 0.0, -6.29, 3.15], ["W", -12.61, -3.15, 3.16], ["W", -12.61, -6.29, 6.31], ["W", -11.04, -4.72, 4.73], ["W", -9.47, -3.14, 3.15], ["W", -7.88, -1.58, 1.58], ["W", -7.94, -4.68, 4.73], ["W", -6.31, -3.14, 3.15], ["W", -4.73, -1.58, 1.58], ["W", 0.0, -0.01, -0.01]]}, "notes_on_the_results": {"doubts": ["In r²SCAN, PBEsol and LDA a higher range of η moves the value by over 20%."]}, "run_times": ["relaxations with the learned potential PET-MAD, and not DFT, 5 runs (55 to 206 atoms): 23 to 27 s each on 4 vCPUs (AMD EPYC).", "PBEsol relaxation, in VASP, 4 runs (200 to 206 atoms): 775 to 1,925 s each on 32 vCPUs (AMD EPYC, Intel Xeon).", "r²SCAN single point with optical matrix elements, in VASP, 6 runs (200 to 206 atoms): 1,636 to 2,997 s each on 32 vCPUs (AMD EPYC).", "PBEsol single point with optical matrix elements, in VASP, 6 runs (200 to 206 atoms): 1,462 to 1,988 s each on 32 vCPUs (AMD EPYC, Intel Xeon).", "LDA single point with optical matrix elements, in VASP, 6 runs (200 to 206 atoms): 1,051 to 1,841 s each on 32 vCPUs (AMD EPYC, Intel Xeon)."]}